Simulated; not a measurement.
{"formula": "Ti3ZnC", "space_group": "C2/m", "property": "plasma frequency and Fermi velocity", "method": {"name": "r²SCAN", "program": "The DFT code and BoltzTraP2 26.3.1", "known_error": "In our tests on 28 metals, its plasma frequencies missed the measured ones by 13% in the median and were mostly too high, most of all in the magnets Fe and FeSn, at 1.7 and 2.6 times the measured."}, "notes": ["BoltzTraP2 interpolated the bands from 3349 irreducible k-points. The sums over the Fermi surface are at 300 K, without spin–orbit coupling. The plasma frequency is Drude's, unscreened. All electrons are taken to have one mean free path λ, which isn't calculated. Correlations that make electrons heavier are left out."], "values": {"plasma_frequency_eV": 2.05, "rms_fermi_velocity_1e5_m_per_s": 2.1, "resistivity_times_mean_free_path_1e-16_ohm_m2": 26.5, "lowest_plasma_frequency_eV": 1.73, "highest_plasma_frequency_eV": 2.21, "resistivity_times_mean_free_path_along_best_axis_1e-16_ohm_m2": 23.4, "resistivity_times_mean_free_path_along_worst_axis_1e-16_ohm_m2": 32.4}, "structure": {"cell": {"a": 9.687, "b": 4.319, "c": 7.319, "beta": 113.36}, "sites": [["Ti", "4i", 0.1095, 0, 0.2026], ["Ti", "4i", 0.1468, 0, 0.6578], ["Ti", "4i", 0.3601, 0, 0.0704], ["Zn", "4i", 0.3965, 0, 0.5624], ["C", "4i", 0.1229, 0, 0.9254]], "relaxed_in": "r²SCAN", "starting_structure": "a calculated one from the Alexandria database"}, "ground_state": {"method": "r²SCAN", "program": "dft", "energy_above_hull_meV_per_atom": 42, "magnetic_order": "none"}, "notes_on_the_results": {"notes": ["The plasma frequency is 2.21 eV at 3° from [101], 2.17 at 14° from [10−1] and 1.73 along b, with a root mean square of 2.05. On their own k-mesh, these sums have 0.51 states per eV and atom at the Fermi level.", "The resistivity times λ is 23.4 × 10⁻¹⁶ Ω m² at 13° from the normal to the bc plane, 25.2 at 13° from c and 32.4 along b, with a harmonic mean of 26.5.", "The remaining notes are on the crystal's structure and ground state.", "The crystal lies 42 meV per atom above another structure of this formula, one built by analogy with a form of Ti₃NiC, in space group Cmcm."]}, "run_times": {"this_property": ["r²SCAN single point with band energies, 8 runs (10 atoms, 324 k-points): from 10 s (bands at 409 k-points) to 45 s (bands at 1,674 k-points) on 16 vCPUs (Intel Xeon), summing to 3.2 min.", "BoltzTraP2, band interpolation and Boltzmann transport, 3 runs (10 atoms, 6 bands): from 3 s (164 irreducible k-points) to 8 s (1,224 irreducible k-points) on 4 vCPUs (AMD EPYC), summing to 15 s.", "BoltzTraP2, band interpolation and Boltzmann transport (10 atoms, 6 bands, 3,349 irreducible k-points): 26 s on 32 vCPUs (AMD EPYC).", "Together these used 67 vCPU-minutes."]}}